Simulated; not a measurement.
{"stack_from_the_bottom_up": "RuAl(110) | NiSi(010)", "subject": "The electrical resistance and the adhesion of a clean, sharp join of two conductors, as at the floor of a via in a chip's wiring.", "series": ["Sharp joins with RuAl(110) (what changes is the other conductor, and with it the match of the lattices)", "Sharp joins with NiSi(010) (what changes is the other conductor, and with it the match of the lattices)"], "method": {"structure": "Plane-wave PAW r²SCAN in our DFT code, at 0 K, with a smooth cutoff centred on 480 eV and no spin–orbit coupling. The slab has 206 atoms and 114 Å², with vacuum beyond it and a dipole correction. Its crystals share one plane lattice, at which each bulk was relaxed along the normal. Each lead's outer planes keep that bulk's spacing, and the upper ones move as one block. The rest was relaxed with 8 k-points in the plane and 0.2 eV of Gaussian smearing, without spin.", "search": "The learned potentials PET-MAD-XS and PET-MAD proposed forms, in 990 relaxations and short anneals. Those varied each crystal's translation and twin, and the number of each lead's atoms at its face (by whole formula units), which come from or go to its bulk. The first, independent searches ended 0.00 and 0.09 J/m² over PET-MAD's lowest, and others went on from their forms, so a lower one may well exist. r²SCAN relaxed 8 forms, and the lowest that kept both leads' crystals whole is given. The faces, their terminations and orientation, and the repeat were chosen, and not searched. The interfaces were kept sharp, so mixing and reaction weren't tried.", "resistance": "Landauer transmission at zero bias between two semi-infinite perfect crystals, from plane-wave PAW DFT in our DFT code, in r²SCAN, PBEsol and LAK (the meta-GGA of Lebeda, Aschebrock and Kümmel), all on one structure. The junction's potential comes from a slab of 392 atoms, with about 15 Å or more of each crystal, k-points that span 38 Å or more, a Gaussian smearing of 0.1 eV and no search for lower electronic states. Each crystal's potential comes from a bulk run of its own. The plane waves fade out smoothly around 480 eV in r²SCAN, 360 eV in PBEsol and 570 eV in LAK. The conductance per area, G, is averaged over the electrons' energies at 300 K, with the atoms at rest, and is summed over 42 inequivalent k-points in r²SCAN, on a fixed mesh of 10×8. With G₁ and G₂ the perfect crystals' ballistic conductances, the specific resistance is 1/G − (1/G₁ + 1/G₂)/2, a formula that takes the arriving electrons' directions to be randomised. 1 fΩ m² is 10⁻¹⁵ Ω m².", "adhesion": "The work of adhesion parts two materials. A bare lead is left with a perfect, pure face, for which any atoms come from or go to its bulk. Each half keeps the stack's plane lattice, and was shaken and relaxed by r²SCAN, with no search for reconstructions. The energies are single points with 16 k-points and 0.15 eV of smearing, extrapolated to none, each with a search for lower electronic states, which tries other magnetic orders in r²SCAN only. PBEsol and RPBE use r²SCAN's structures, scaled evenly to their own mean volume of the two leads."}, "checks_and_errors": {"resistance": "This method missed its lab check. On sharp joins of 27 pairs of elemental metals, the main method differed from the resistances measured in cold, mostly sputtered multilayers by a factor of 1.8 on average, with 16 too high, and several off by over threefold. A magnet counted by a quarter of the sum of its two spins' resistances. Without the 4 pairs that mix most in those samples the mean factor was 1.6. Where two pairs' measurements differ by over 75%, it ordered them rightly 83% of the time. Through a layer of h-BN it was many orders of magnitude under the one measurement, whose transferred sheet may not have been in clean contact. We found no usable measurement for a conducting liner, a residue or a compound's join. As a second code, SIESTA with TBtrans repeated 88 of our smaller junctions in PBEsol, on the same structures and by the same formula. Of those, 53 had a liner or residue, and 81 were drawn at random. It gave no result on 2 more. It hadn't finished 2 more. Our DFT code's whole resistance differed from SIESTA's by a median 1.9%, and by at most 17%.", "adhesion": "Works of adhesion missed our lab check, on 12 similar pairs, nearly all with Cu. Clean cells at 0 K differed from the measurements, most of which were made hot, by 99% of their size on average (10 too high).", "our_tests_of_these_stacks": "In 12 stacks, longer leads with refined k-points moved the resistance by under 4%, but by 9% through graphene. In eight, denser k-points moved the work by under 1%. Relaxing 4 Å more of each lead moved the work by up to 3%, and the resistance by up to 4% in six joins and by 5, 9 and 21% through three crystalline films. In 12 joins drawn at random, a search of twice the effort from another seed found a form over 0.01 J/m² lower once, by 0.02 J/m². Another orientation can change both values far more. ", "limits": "A real join is often rough, mixed or contaminated. A small repeat has no widely spaced misfit dislocations, and fixes the crystals' orientation and strain."}, "layers_in_r²SCAN": {"lower RuAl": {"crystal": "CsCl type", "surface_cells": 9, "principal_strains_in_the_plane_percent": [2.0, -1.6], "strain_along_the_normal_percent": -0.3}, "upper NiSi": {"crystal": "MnP type", "axes_of_its_indices_A": [5.1, 3.3, 5.6], "surface_cells": 4, "principal_strains_in_the_plane_percent": [1.7, -1.9], "strain_along_the_normal_percent": 0.4, "least_angle_between_its_closest_rows_and_those_of_the_crystal_below_deg": 9}, "atoms_added_to_the_lower_and_the_upper_lead's_perfect_face": [0, 4]}, "resistance": {"by_method": {"r²SCAN": {"specific_resistance_fOhm_m2": 2.23, "conductance_per_fOhm_m2": 0.2847, "perfect_crystal's_ballistic_conductance_per_fOhm_m2": {"lower RuAl": 1.34, "upper NiSi": 0.55}, "percent_of_channels_reflected": {"lower RuAl": 78.8, "upper NiSi": 48.2}, "percent_that_must_reflect_for_want_of_a_channel_at_the_same_wavevector_of_this_cell": {"lower RuAl": 59.0, "upper NiSi": 0.0}, "change_in_the_resistance_on_every_other_k_point_percent": 5.0}, "PBEsol": {"specific_resistance_fOhm_m2": 2.14, "conductance_per_fOhm_m2": 0.2941, "perfect_crystal's_ballistic_conductance_per_fOhm_m2": {"lower RuAl": 1.35, "upper NiSi": 0.564}, "percent_of_channels_reflected": {"lower RuAl": 78.2, "upper NiSi": 47.8}, "percent_that_must_reflect_for_want_of_a_channel_at_the_same_wavevector_of_this_cell": {"lower RuAl": 58.0, "upper NiSi": 0.0}, "change_in_the_resistance_on_every_other_k_point_percent": 5.1}, "LAK": {"specific_resistance_fOhm_m2": 2.32, "conductance_per_fOhm_m2": 0.2771, "perfect_crystal's_ballistic_conductance_per_fOhm_m2": {"lower RuAl": 1.34, "upper NiSi": 0.544}, "percent_of_channels_reflected": {"lower RuAl": 79.3, "upper NiSi": 49.1}, "percent_that_must_reflect_for_want_of_a_channel_at_the_same_wavevector_of_this_cell": {"lower RuAl": 59.0, "upper NiSi": 0.0}, "change_in_the_resistance_on_every_other_k_point_percent": 5.0}}, "range_across_methods_as_percent_of_their_mean": 7.8, "what_it_adds_to_a_via_of_10_by_10_nm_in_r²SCAN_ohm": 22.3, "specific_resistance_if_the_join_scattered_every_electron_at_random_from_r²SCAN's_leads_fOhm_m2": 1.28}, "adhesion": {"lower RuAl | upper NiSi": {"work_of_adhesion_J_m2": {"r²SCAN": 4.17, "PBEsol": 4.37, "RPBE": 3.44}, "work_functions_of_the_parted_faces_in_r²SCAN_eV": {"lower half": 4.8, "upper half": 4.85}}}, "other_low_forms": [{"r²SCAN_energy_over_the_given_form_J_m2": 0.034, "r²SCAN_specific_resistance_fOhm_m2": 2.11}], "with_copper_for_comparison": {"Cu(111) | RuAl(110)": {"specific_resistance_fOhm_m2": {"r²SCAN": 1.05, "PBEsol": 1.0, "LDA": 0.997}, "work_of_adhesion_J_m2": {"r²SCAN": 3.15, "PBEsol": 3.33, "RPBE": 2.43}, "notes": ["r²SCAN's resistance is with spin, and with moments of up to 0.3 μB at or near the join. Without spin the same structure has 1.02 fΩ m² (4% less). PBEsol and LDA lost those moments, which may be an artefact of r²SCAN, so the value without spin is the one to compare across methods."]}, "Cu(111) | NiSi(010)": {"specific_resistance_fOhm_m2": {"r²SCAN": 0.787, "PBEsol": 0.759, "LAK": 0.808}, "work_of_adhesion_J_m2": {"r²SCAN": 2.72, "PBEsol": 2.91, "RPBE": 2.0}}}, "bonds_and_charges_in_r²SCAN": {"lower RuAl | upper NiSi": {"spacing_of_the_two_first_layers_A": 2.01, "their_ranges_of_heights_A": [0.47, 0.62], "pairs_of_the_two_materials": {"Al-Si": {"shortest_A": 2.49, "within_2.78_A": {"per_nm2": 5.3, "mean_A": 2.65}}, "Al-Ni": {"shortest_A": 2.39, "within_3.01_A": {"per_nm2": 14.1, "mean_A": 2.64}}, "Ru-Si": {"shortest_A": 2.28, "within_3.07_A": {"per_nm2": 17.6, "mean_A": 2.43}}, "Ru-Ni": {"shortest_A": 2.64, "within_3.3_A": {"per_nm2": 15.0, "mean_A": 2.81}}}, "atoms_at_the_interface": {"lower RuAl": {"Al": {"atoms": 9, "mean_bader_charge_e": 2.11, "mean_hirshfeld_moment_muB": 0.0}, "Ru": {"atoms": 9, "mean_bader_charge_e": -1.8, "mean_hirshfeld_moment_muB": 0.01}}, "upper NiSi": {"Ni": {"atoms": 9, "mean_bader_charge_e": -0.54, "mean_hirshfeld_moment_muB": 0.0}, "Si": {"atoms": 10, "mean_bader_charge_e": 0.51, "mean_hirshfeld_moment_muB": 0.0}}}}, "the leads' deeper relaxed planes": {"lower RuAl": {"Al": {"atoms": 18, "mean_bader_charge_e": 2.11, "mean_hirshfeld_moment_muB": 0.0}, "Ru": {"atoms": 18, "mean_bader_charge_e": -2.28, "mean_hirshfeld_moment_muB": 0.06}}, "upper NiSi": {"Ni": {"atoms": 25, "mean_bader_charge_e": -0.49, "mean_hirshfeld_moment_muB": 0.0}, "Si": {"atoms": 24, "mean_bader_charge_e": 0.52, "mean_hirshfeld_moment_muB": 0.0}}}, "net_bader_charge_e_per_nm2": {"lower RuAl": -0.3, "upper NiSi": 0.3}}, "notes": ["In r²SCAN and LAK: a crystal's potential in the slab strays from its bulk's by over 0.15 eV somewhere, so the slab may be too short.", "r²SCAN found moments of up to 0.4 μB in the stack and 0.3 μB in the lower half, counting the slab's far faces. The other methods' single points lost them, so those moments may be an artefact of r²SCAN."], "structure": {"about": "The relaxed slab. Its first 36 atoms and its next 48 are perfect crystal, which the lower and the upper lead continue.", "cell_A": [[10.0577, 0.0, 0.0], [-4.804, 11.294, 0.0], [0.0, 0.0, 34.0]], "atoms_A": [["Al", 4.011, 5.02, 8.604], ["Al", 5.763, 8.784, 8.604], ["Al", 2.26, 1.255, 8.604], ["Al", 6.78, 3.765, 8.604], ["Al", -1.526, 7.529, 8.604], ["Al", 5.029, 0.0, 8.604], ["Al", -0.509, 2.51, 8.604], ["Al", 1.242, 6.274, 8.604], ["Al", 2.994, 10.039, 8.604], ["Ru", 1.751, 3.765, 8.604], ["Ru", 3.502, 7.529, 8.604], ["Ru", 0.0, 0.0, 8.604], ["Ru", 4.52, 2.51, 8.604], ["Ru", 6.271, 6.274, 8.604], ["Ru", -2.035, 10.039, 8.604], ["Ru", 7.289, 1.255, 8.604], ["Ru", -1.018, 5.02, 8.604], ["Ru", 0.734, 8.784, 8.604], ["Al", 3.136, 3.137, 6.5], ["Al", 4.887, 6.902, 6.5], ["Al", -3.42, 10.667, 6.5], ["Al", 5.904, 1.882, 6.5], ["Al", -2.402, 5.647, 6.5], ["Al", -0.651, 9.412, 6.5], ["Al", 8.673, 0.627, 6.5], ["Al", 0.367, 4.392, 6.5], ["Al", 2.118, 8.157, 6.5], ["Ru", 0.876, 1.882, 6.5], ["Ru", 2.627, 5.647, 6.5], ["Ru", 4.378, 9.412, 6.5], ["Ru", 3.644, 0.627, 6.5], ["Ru", 5.396, 4.392, 6.5], ["Ru", -2.911, 8.157, 6.5], ["Ru", 1.609, 10.667, 6.5], ["Ru", 8.165, 3.137, 6.5], ["Ru", -0.142, 6.902, 6.5], ["Ni", 2.538, 0.959, 23.938], ["Ni", -2.378, 6.606, 23.938], ["Ni", 7.567, 0.959, 23.938], ["Ni", 2.651, 6.606, 23.938], ["Ni", 5.036, 0.289, 23.938], ["Ni", 0.119, 5.936, 23.938], ["Ni", 0.007, 0.289, 23.938], ["Ni", 5.148, 5.936, 23.938], ["Si", 3.471, 4.393, 23.938], ["Si", -1.446, 10.04, 23.938], ["Si", -1.558, 4.393, 23.938], ["Si", 3.583, 10.04, 23.938], ["Si", 5.939, 2.507, 23.938], ["Si", 1.023, 8.154, 23.938], ["Si", 0.91, 2.507, 23.938], ["Si", 6.052, 8.154, 23.938], ["Ni", 5.03, 3.79, 25.616], ["Ni", 0.113, 9.437, 25.616], ["Ni", 0.001, 3.79, 25.616], ["Ni", 5.142, 9.437, 25.616], ["Ni", 7.527, 3.12, 25.616], ["Ni", 2.611, 8.767, 25.616], ["Ni", 2.499, 3.12, 25.616], ["Ni", -2.418, 8.767, 25.616], ["Si", 4.126, 1.572, 25.616], ["Si", -0.79, 7.219, 25.616], ["Si", 9.155, 1.572, 25.616], ["Si", 4.239, 7.219, 25.616], ["Si", 1.791, 10.98, 25.616], ["Si", 1.679, 5.333, 25.616], ["Si", -3.238, 10.98, 25.616], ["Si", 6.707, 5.333, 25.616], ["Ni", 2.538, 0.959, 27.294], ["Ni", -2.378, 6.606, 27.294], ["Ni", 7.567, 0.959, 27.294], ["Ni", 2.651, 6.606, 27.294], ["Ni", 5.036, 0.289, 27.294], ["Ni", 0.119, 5.936, 27.294], ["Ni", 0.007, 0.289, 27.294], ["Ni", 5.148, 5.936, 27.294], ["Si", 3.471, 4.393, 27.294], ["Si", -1.446, 10.04, 27.294], ["Si", -1.558, 4.393, 27.294], ["Si", 3.583, 10.04, 27.294], ["Si", 5.939, 2.507, 27.294], ["Si", 1.023, 8.154, 27.294], ["Si", 0.91, 2.507, 27.294], ["Si", 6.052, 8.154, 27.294], ["Al", -3.429, 10.697, 14.804], ["Al", 3.085, 3.097, 14.758], ["Al", 4.901, 6.874, 14.877], ["Al", -0.567, 9.486, 14.724], ["Al", 5.889, 1.832, 14.817], ["Al", 7.526, 5.667, 14.872], ["Al", 2.159, 8.162, 14.747], ["Al", 8.69, 0.622, 14.833], ["Al", 0.379, 4.39, 14.702], ["Ru", 4.476, 9.419, 15.083], ["Ru", 0.851, 1.898, 14.998], ["Ru", 2.64, 5.603, 14.989], ["Ru", -2.818, 8.25, 15.113], ["Ru", 3.617, 0.637, 15.044], ["Ru", 5.304, 4.295, 15.103], ["Ru", -0.232, 6.894, 15.141], ["Ru", 1.675, 10.691, 15.068], ["Ru", 8.131, 3.163, 15.177], ["Al", 5.789, 8.787, 12.825], ["Al", 2.265, 1.247, 12.765], ["Al", 4.019, 5.006, 12.774], ["Al", -1.538, 7.536, 12.805], ["Al", 5.047, 0.006, 12.786], ["Al", 6.752, 3.762, 12.823], ["Al", 1.223, 6.275, 12.803], ["Al", 3.021, 10.038, 12.811], ["Al", -0.532, 2.52, 12.776], ["Ru", 3.526, 7.517, 12.816], ["Ru", 0.003, 0.013, 12.801], ["Ru", 1.742, 3.759, 12.756], ["Ru", 6.255, 6.275, 12.854], ["Ru", -2.029, 10.05, 12.794], ["Ru", 4.518, 2.495, 12.792], ["Ru", -1.067, 5.029, 12.85], ["Ru", 0.755, 8.776, 12.794], ["Ru", 7.302, 1.266, 12.828], ["Al", 4.89, 6.899, 10.7], ["Al", -3.419, 10.666, 10.691], ["Al", 3.146, 3.135, 10.678], ["Al", -2.407, 5.653, 10.706], ["Al", -0.651, 9.409, 10.691], ["Al", 5.911, 1.879, 10.696], ["Al", 0.343, 4.401, 10.693], ["Al", 2.131, 8.153, 10.693], ["Al", 8.671, 0.631, 10.695], ["Ru", 2.621, 5.646, 10.693], ["Ru", 4.385, 9.411, 10.7], ["Ru", 0.873, 1.886, 10.683], ["Ru", 5.403, 4.394, 10.697], ["Ru", -2.915, 8.154, 10.701], ["Ru", 3.651, 0.624, 10.683], ["Ru", 8.153, 3.145, 10.7], ["Ru", -0.145, 6.902, 10.705], ["Ru", 1.616, 10.662, 10.701], ["Ni", 4.427, 2.307, 16.92], ["Ni", -2.333, 6.628, 17.232], ["Ni", 7.399, 1.129, 17.112], ["Ni", 3.404, 7.618, 16.846], ["Ni", 1.12, 8.745, 16.817], ["Ni", -0.004, 0.101, 17.065], ["Ni", 5.289, 5.995, 17.344], ["Si", 3.693, 4.538, 16.918], ["Si", 0.179, 11.178, 16.888], ["Si", 1.38, 6.367, 16.725], ["Si", 6.509, 3.419, 16.93], ["Si", 3.177, 10.078, 16.899], ["Si", 2.198, 1.441, 16.893], ["Si", 5.771, 8.303, 16.961], ["Ni", 5.067, 3.788, 18.844], ["Ni", 0.008, 9.598, 18.847], ["Ni", -0.129, 3.602, 18.784], ["Ni", 5.135, 9.482, 18.854], ["Ni", 7.483, 3.044, 18.984], ["Ni", 2.677, 9.031, 18.864], ["Ni", 2.549, 2.99, 18.84], ["Ni", -2.502, 8.806, 18.865], ["Si", 4.237, 1.567, 19.01], ["Si", -0.954, 7.154, 18.987], ["Si", 9.072, 1.368, 18.898], ["Si", 4.192, 7.275, 18.928], ["Si", 1.782, 11.108, 18.888], ["Si", 1.573, 5.064, 18.953], ["Si", -3.262, 11.047, 18.863], ["Si", 6.837, 5.307, 18.861], ["Ni", 2.546, 0.948, 20.557], ["Ni", -2.404, 6.607, 20.649], ["Ni", 7.571, 0.974, 20.659], ["Ni", 2.671, 6.568, 20.638], ["Ni", 5.042, 0.269, 20.622], ["Ni", 0.108, 5.905, 20.582], ["Ni", 0.025, 0.267, 20.607], ["Ni", 5.168, 5.931, 20.513], ["Si", 3.485, 4.357, 20.508], ["Si", -1.467, 10.015, 20.553], ["Si", -1.537, 4.363, 20.536], ["Si", 3.586, 10.06, 20.601], ["Si", 5.929, 2.527, 20.602], ["Si", 1.11, 8.34, 20.605], ["Si", 0.899, 2.477, 20.506], ["Si", 6.026, 8.185, 20.532], ["Ni", 5.006, 3.792, 22.266], ["Ni", 0.101, 9.455, 22.277], ["Ni", 0.002, 3.777, 22.247], ["Ni", 5.141, 9.424, 22.254], ["Ni", 7.53, 3.129, 22.244], ["Ni", 2.62, 8.767, 22.294], ["Ni", 2.483, 3.112, 22.244], ["Ni", -2.429, 8.767, 22.266], ["Si", 4.115, 1.574, 22.269], ["Si", -0.769, 7.232, 22.248], ["Si", 9.181, 1.586, 22.271], ["Si", 4.253, 7.197, 22.231], ["Si", 1.803, 10.974, 22.285], ["Si", 1.683, 5.309, 22.261], ["Si", -3.227, 10.974, 22.258], ["Si", 6.683, 5.321, 22.273], ["Ni", 1.436, 3.955, 16.864], ["Si", -0.46, 2.389, 16.832], ["Ni", -2.221, 10.396, 16.96], ["Si", -1.034, 4.83, 16.921], ["Ni", 1.244, 7.211, 18.709], ["Si", -1.103, 8.441, 16.918]]}, "run_times": ["r²SCAN relaxation of a bulk crystal, in our DFT code (2 atoms): 8 s on 8 vCPUs (AMD EPYC).", "r²SCAN relaxation of a bulk crystal, in our DFT code (8 atoms): 23 s on 16 vCPUs (AMD EPYC).", "r²SCAN relaxation of the bulk crystals on their common plane lattice, in our DFT code (8 atoms): 98 s on 16 vCPUs (Intel Xeon).", "search for the stack's forms with the learned potentials PET-MAD-XS and PET-MAD, 4 runs (204 to 206 atoms): 1,510 to 2,551 s each on 16 vCPUs (AMD EPYC, Intel Xeon).", "r²SCAN relaxation of the stack, in our DFT code, 8 runs (202 to 208 atoms): 291 to 802 s each on 32 vCPUs (AMD EPYC, Intel Xeon).", "r²SCAN single point of a strained bulk crystal, in our DFT code (8 atoms): 80 s on 16 vCPUs (AMD EPYC).", "r²SCAN single point, in our DFT code, 3 runs (112 to 206 atoms): 40 to 165 s each on one H100.", "r²SCAN relaxation of one of the parted halves, in our DFT code (90 atoms): 81 s on 16 vCPUs (AMD EPYC).", "r²SCAN single point, in our DFT code (90 atoms): 1,894 s on 16 vCPUs (AMD EPYC).", "PBEsol relaxation of a bulk crystal, in our DFT code, 2 runs (2 to 8 atoms): 9 to 32 s each on 16 vCPUs (AMD EPYC).", "PBEsol single point, in our DFT code, 3 runs (90 to 206 atoms): 24 to 37 s each on one H100.", "RPBE relaxation of a bulk crystal, in our DFT code, 2 runs (2 to 8 atoms): 12 to 24 s each on 16 vCPUs (AMD EPYC).", "RPBE single point, in our DFT code, 3 runs (90 to 206 atoms): 20 to 36 s each on one H100.", "r²SCAN relaxation of one of the parted halves, in our DFT code (112 atoms): 15 s on one H100.", "PBEsol single point of a strained bulk crystal, in our DFT code (8 atoms): 53 s on 16 vCPUs (AMD EPYC).", "RPBE single point of a strained bulk crystal, in our DFT code (8 atoms): 51 s on 16 vCPUs (AMD EPYC).", "r²SCAN transmission in our DFT code, 2 runs (392 atoms): 166 to 208 s each on one H100.", "PBEsol transmission in our DFT code (392 atoms): 132 s on one H100.", "LAK transmission in our DFT code (392 atoms): 336 s on one H100."]}